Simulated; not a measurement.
{"formula": "K4TlY3O8", "space_group": "R-3m", "property": "band gap", "method": {"name": "HSE06, without phonons or spin–orbit coupling, but for the values that name the coupling", "program": "dft", "known_error": "In our tests on 150 semiconductors to which it gave 1 to 4 eV, HSE06 missed the measured gap by 0.3 eV on average, and was up to about 1 eV too narrow in ionic ones."}, "notes": ["Whether the gap is direct is left open, since the calculated cell is nearly 4 copies of a smaller one, whose bands it folds together.", "The change that spin–orbit coupling makes to the gap is from HSE06 made self-consistent with it."], "structure": {"cell": {"a": 6.896, "c": 18.605}, "sites": [["K", "3a", 0, 0, 0], ["K", "9e", 0.5, 0, 0], ["Tl", "3b", 0, 0, 0.5], ["Y", "9d", 0.5, 0, 0.5], ["O", "6c", 0, 0, 0.2281], ["O", "18h", 0.1635, 0.8365, 0.1025]], "relaxed_in": "r²SCAN", "starting_structure": "a calculated one from the Alexandria database"}, "values": {"band_gap_eV": 3.01, "gap_type": null, "least_direct_gap_eV": null, "band_gap_with_spin_orbit_eV": 3.01}, "ground_state": {"method": "r²SCAN", "program": "dft", "energy_above_hull_meV_per_atom": 16, "band_gap_eV": 2.16, "band_gap_with_spin_orbit_eV": 2.16, "magnetic_order": "none"}, "run_times": {"this_property": ["HSE06 single point with band energies, 2 runs (16 atoms): 6 s (16 k-points, bands at 1 k-point) and 35 s (50 k-points, bands at 2 k-points) on 16 vCPUs.", "HSE06+SOC single point with band energies (16 atoms, 16 k-points, bands at 1 k-point): 37 s on 16 vCPUs (AMD EPYC).", "Together these used 21 vCPU-minutes."]}}